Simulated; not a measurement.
{"formula": "Sr2UPuO6", "space_group": "P2_1/c", "property": "relaxed structure and formation energy", "method": {"name": "r²SCAN+U (U = 1 eV on uranium)", "program": "dft", "known_error": "On oxides and halides of Ce and uranium in our tests, it missed measured formation enthalpies by 0.04 eV per atom on average."}, "notes": ["A learned potential took the relaxation's first steps, and DFT finished it. No distortion of lower symmetry was looked for, except any that an order of spins or orbitals brings, so the crystal may be unstable against one.", "The values with spin–orbit coupling rest on a further run, with no atom moved and the spins started along c. All the others leave it out.", "The hull is built from a list of measured and predicted phases of these elements, in the same method. Most of those were relaxed by a learned potential and then loosely by DFT, which in a few left the potential's cell as it was.", "The energies of the metals with a U, and of O₂, F₂ and Cl₂, each have a shift that is fitted to measured formation enthalpies.", "The density takes Pu's mass number as 244.", "A label such as O1 counts that element's sites, in the structure's order.", "Our list of phases has no other structure of this formula, so none was compared.", "A partly filled 5f shell has several states in r²SCAN, and a calculation can end in one that is up to 0.1 eV per atom above the lowest, with another gap and another ranking of the magnetic orders.", "The moments on uranium and plutonium are the spins alone, without the orbital moment, which opposes the spin and is usually as large or larger. The real moments on uranium and plutonium, and their order, may be quite different, or they may vanish. With five 5f electrons plutonium's real moment is about 1 μB at most, and with six it is zero, so a larger spin here doesn't mean a larger real moment.", "Uranium and plutonium have no stable isotopes, so this crystal is radioactive.", "Its two gaps alone don't show whether spin–orbit coupling has inverted the bands.", "The formation energy isn't corrected for spin–orbit coupling.", "With spin–orbit coupling a gap in r²SCAN+U is usually too narrow, unless the bands are inverted, so it needn't be nearer the real one than the gap without.", "r²SCAN+U can choose the wrong magnetic order, or give one to a crystal that really has none."], "caution": "Some of these results are doubtful; see the notes after them.", "structure": {"cell": {"a": 5.991, "b": 6.183, "c": 10.456, "beta": 124.68}, "sites": [["Sr", "4e", 0.268, 0.0472, 0.7537], ["U", "2a", 0, 0, 0], ["Pu", "2d", 0.5, 0, 0.5], ["O", "4e", 0.1286, 0.0505, 0.2381], ["O", "4e", 0.2595, 0.7146, 0.0661], ["O", "4e", 0.3419, 0.1921, 0.0511]], "relaxed_in": "r²SCAN+U (U = 1 eV on uranium)", "before_relaxation": {"source": "a calculated one from the Alexandria database", "space_group": "P2_1/c", "cell": {"a": 6.031, "b": 6.178, "c": 10.513, "beta": 125}, "sites": [["Sr", "4e", 0.2638, 0.0446, 0.7515], ["U", "2a", 0, 0, 0], ["Pu", "2d", 0.5, 0, 0.5], ["O", "4e", 0.1382, 0.0433, 0.2423], ["O", "4e", 0.2562, 0.7117, 0.0596], ["O", "4e", 0.3424, 0.1969, 0.0524]]}}, "values": {"formation_energy_eV_per_atom": -3.476, "energy_above_hull_meV_per_atom": 0, "band_gap_eV": 0.7, "gap_is_direct": false, "least_direct_gap_eV": 0.76, "density_g_per_cm3": 7.86, "volume_Å3_per_atom": 15.92, "magnetic_order": "ferromagnetic", "kind_of_order_is_decided_in_this_method": true, "net_moment_μB_per_formula_unit": 6.0, "band_gap_with_spin_orbit_eV": 0.5, "dimensions_of_bonding": 3, "is_polar": false, "nearest_neighbours_Å": {"U–O": 2.16, "Pu–O": 2.32, "Sr–O": 2.5}, "neighbours": {"Sr": "8 O at 2.50 to 3.20 Å [1 more O at 3.62 Å]", "U": "6 O (2 at 2.16, 2 at 2.17 and 2 at 2.19 Å) [UO₆ octahedron]", "Pu": "6 O (2 at 2.32, 2 at 2.33 and 2 at 2.37 Å) [PuO₆ octahedron, angles 85 to 95°]", "O1": "1 U at 2.17 Å, 1 Pu at 2.37 Å and 2 Sr at 2.50 and 2.60 Å", "O2": "1 U at 2.19 Å, 1 Pu at 2.33 Å and 3 Sr (1 at 2.52, 1 at 2.77 and 1 at 3.20 Å)", "O3": "1 U at 2.16 Å, 1 Pu at 2.32 Å and 3 Sr (1 at 2.53, 1 at 2.89 and 1 at 3.02 Å)"}, "shortest_distances_of_other_pairs_Å": {"Sr–Pu": 3.51, "Sr–U": 3.55}, "lowest_mixture_of_other_formulas": [{"formula": "Sr4U2O9", "space_group": "P2_1/c", "share_of_atoms": 0.429, "formation_energy_eV_per_atom": -3.45, "structure_is_from": "the Materials Project"}, {"formula": "UPu6O12", "space_group": "R-3", "share_of_atoms": 0.271, "formation_energy_eV_per_atom": -3.634, "structure_is_from": "Alexandria"}, {"formula": "Sr2UO4", "space_group": "Pbam", "share_of_atoms": 0.2, "formation_energy_eV_per_atom": -3.373, "structure_is_from": "Alexandria"}, {"formula": "Sr2PuO4", "space_group": "Pbam", "share_of_atoms": 0.1, "formation_energy_eV_per_atom": -3.357, "structure_is_by_analogy": true}], "energy_above_that_mixture_meV_per_atom": -1}, "notes_on_the_results": {"notes": ["Through its 8 O, Sr shares faces with 1 U and 1 Pu, edges with 4 Sr, 2 U and 2 Pu, and corners with 6 Sr, 1 U and 1 Pu. Through its 6 O, U shares faces with 2 Sr, edges with 4 Sr, and corners with 2 Sr and 6 Pu. Through its 6 O, Pu shares faces with 2 Sr, edges with 4 Sr, and corners with 2 Sr and 6 U.", "The formation energy is relative to fcc Sr (ferromagnetic in r²SCAN, unlike the real metal; the moments lower that metal by about 8 meV per Sr atom), uranium's fitted energy, distorted δ-Pu (not its usual form, antiferromagnetic in r²SCAN, unlike the real metal) and O₂'s fitted energy.", "Occupations of the f shells' natural orbitals, out of 1 for each spin, with U = 1 eV on uranium: U, majority 1.00, 0.25, 0.24, 0.22, 0.10, 0.08 × 2 and minority 0.17, 0.16 × 2, 0.08, 0.07 × 2, 0.00. These 5f orbitals are found without spin–orbit coupling, which would mix them, so the real states are combinations of them.", "The electrons with a U may settle in several states, and this is the lowest that a search found in this cell.", "The band gap is indirect, from the zone-boundary point k = (0.5, 0, 0) to Γ. Both edges of the gap belong to the majority spin. The least direct gap within one spin lies at Γ. r²SCAN puts the filled 5f levels of plutonium too high and the empty ones too low, so the real gap may be much wider than r²SCAN's, as it was by 1.5 to 2 eV in our tests of three dioxides. Here k is in the reciprocal axes of the conventional cell."]}, "run_times": {"relaxation_and_ground_state": ["The learned potential PET-OMat, first guess at the structure, which DFT may not use (20 atoms): 7 s on 4 vCPUs (Intel Xeon).", "r²SCAN+U single point, 8 runs (20 atoms, spin-polarised): from 1.9 min (24 k-points, light settings) to 3.9 min (36 k-points) on 4 vCPUs (Intel Xeon), summing to 22 min.", "r²SCAN+U single point, 18 runs (spin-polarised): from 36 s (20 atoms, 36 k-points, light settings) to 10 min (40 atoms, 96 k-points) on 16 vCPUs (Intel Xeon), summing to 50 min.", "r²SCAN+U single point (80 atoms, 48 k-points, spin-polarised): 48 min on 32 vCPUs (Intel Xeon).", "r²SCAN+U search for the lowest filling of the orbitals, 2 runs (20 atoms, 8 k-points, spin-polarised, light settings): 79 s to 5.6 min each on 4 vCPUs (Intel Xeon).", "r²SCAN+U relaxation, 3 runs (spin-polarised): from 7.3 min (20 atoms, 75 k-points, 10 steps) to 65 min (80 atoms, 20 k-points, 6 steps) on 16 vCPUs (Intel Xeon), summing to 82 min.", "r²SCAN+U single point with band energies, 3 runs (20 atoms, spin-polarised): from 73 s (36 k-points, bands at 19 k-points) to 4.0 min (192 k-points, bands at 140 k-points) on 16 vCPUs (Intel Xeon), summing to 8.3 min.", "r²SCAN+U+SOC single point with band energies, 2 runs (20 atoms, 36 k-points): 6.7 min (bands at 19 k-points) and 20 min (with a search for the band edges over many further k-points) on 16 vCPUs (Intel Xeon).", "Together these used 72 vCPU-hours."]}}